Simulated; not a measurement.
{"property": "capture of carriers at a defect's level", "host": "wurtzite AlN", "formula": "AlN", "space_group": "P6_3mc", "defect": "O on a site of N next to Ti on a site of Al", "symbol": "O_N–Ti_Al", "level": "(+1/0)", "series": ["Capture at the levels of O_N–Ti_Al in wurtzite AlN", "Capture at the (+1/0) level of O_N in wurtzite AlN, alone and with a neighbouring defect", "Capture at the (+1/0) level of Ti_Al in wurtzite AlN, alone and with a neighbouring defect"], "method": "Every value is calculated by DFT, and not measured, in our plane-wave PAW DFT code. Each is under its method's name: the screened hybrid HSE06; DD-r²SCAN, which is r²SCAN with a share of 1/ε∞ = 0.236 of unscreened exact exchange; the middle-range hybrid HISS; or plain r²SCAN, whose gap is too narrow. The cell has 160 sites, on r²SCAN's lattice, with one mean-value k-point and smooth cutoffs centred on 510 eV (HSE06 and HISS) and 540 eV (DD-r²SCAN and r²SCAN). Each charge's start came from a search of many sites, shapes and spins in r²SCAN and HSE06, on an earlier build. HSE06 relaxed those starts. To find two states that a downhill path joins, one charge's structure is then given the other charge and relaxed. Each method relaxed both states at those spins, and followed each along the line through the minima, with closed shells kept unpolarised. Lower electronic states were searched for at both minima's structures, and not at the other points. The points take a looser SCF tolerance than the default, which moved a test's energy by under 0.2 meV. Where the carrier leaves its orbital on the defect, the difference of the two curves is extended as a straight line. Levels have Kumagai and Oba's correction (Phys. Rev. B 89, 195205), and count from that method's own band edges. The ions beyond the cell are added, as a second vibration that a point charge displaces, to the relaxation energies, Huang–Rhys factors, light, barriers and cross-sections. Cross-sections follow Alkauskas, Yan and Van de Walle (Phys. Rev. B 90, 075202), on each method's anharmonic curves. All take HSE06's electron–phonon coupling with the bands within 26 meV of the edge, uncorrected for the cell's charge, and a point charge's Sommerfeld factor at HSE06's harmonic mean mass. That analysis is by our own code. There is no spin–orbit coupling, dispersion term, vibrational entropy or narrowing of the gap by vibrations.", "lab_check": {"result": "This kind missed most of the marks that were set before it was compared with measurements. Only its levels passed. The figures are HSE06's, mostly for Si, Ge and GaN, and no gate oxide or silicon nitride was checked.", "levels": "Passed in HSE06 and DD-r²SCAN, and missed in the other two. 55 of 57 were found, and missed by 0.13 eV on average (10% of the gap), and by up to 0.67. DD-r²SCAN's missed by 0.13, HISS's by 0.18 and r²SCAN's by 0.28. Differences within a host missed by 0.14 eV, which is 90% of their mean size, though those over 0.2 eV had the right sign in 93% of pairs. The only three in oxides (Ga₂O₃ and ZnO) were all about 0.4 eV too shallow (34 to 71% of their depth). HSE06's gaps of GaN and AlN are 8% too narrow, and the other hybrids' 5 to 16% too wide. Oxides' gaps may be further off.", "relaxation_energies": "Missed. 20 were too large by 0.17 eV on average (53% of the measured mean), as an offset and not a factor, and the other hybrids' were larger still. In GaN about 0.07 eV of that comes from how the measured ones are defined. Changes within a host were good to 28%, and those over 0.1 eV had the right sign in 96% of pairs. Ten phonon energies were 37% too low, largely as they leave out the ions beyond the cell.", "light": "Missed. All 16 energies were too low, by 0.45 eV on average (17%; DD-r²SCAN's missed by 12% and HISS's by 11%) and by up to 1.3 in ZnO, though changes over 0.2 eV within a host all had the right sign. Ten widths in GaN were within 11% on average, but their order was unreliable.", "cross_sections": "Missed badly. 30 of 44 got a value. The 16 that release under three times their relaxation energy were off by a median factor of 10, and by up to 10⁵. The other 14 were off by a median factor of about 6,000, and by up to 10¹⁰ or more, nearly all too low, as were all 7 at attractive centres.", "barriers": "Missed. The cross-sections' own had a value for only 11, which missed by 0.02 eV on average, or as much as their size. Of the 16 classical barriers on the curves, 8 were under 0.1 eV, and the rest were 0.12 to 2.3 eV. So a high barrier or a small cross-section here doesn't show that the real capture is slow."}, "known_error": "A random sample, of 69 levels of 25 defects, was repeated in HSE06 in a cell about twice as large, at one k-point. In gaps over 2 eV the levels moved by 0.3% of the gap on average, the relaxation energies by 1.5% of their mean and the barriers by 5% of theirs. In narrower gaps those were 1.3%, 7% and 27%, the last mostly in a few cases. Cross-sections typically moved under twofold, but at worst by over 10⁵ (in Ge). By the later, fuller set of those repeats, about one in nine distances between the minima, and one in seven Huang–Rhys factors, moved by 10% or more. Searching 26 crossings in all coordinates changed their barriers by about 20% of their mean, and lowered 5 by over 0.1 eV. In a small cell, VASP's HSE06 repeated 172 sums of the two relaxation energies to 0.3% of their mean in the wider gaps, and to 0.5% in the narrower. In one more it ended in another electronic state, and was 55% higher. A barrier that rests on an extended curve is rough. Searching 61 defects again, with three times the random moves, found a lower state at 7 of their 183 stable charges (4%).", "definitions": "Q is the mass-weighted distance along the straight line from the higher charge's minimum (x = 0) to the lower's (x = 1). A charge's relaxation energy is its energy at the other's structure above its own minimum. Its phonon energy is from the cell's curvature along Q about that minimum, and its Huang–Rhys factor counts the phonons in its relaxation. A barrier on the curves is the least classical energy at which the two states meet, with the carrier at its band's edge. Tunnelling or a crossing off the line can make a real activation energy far lower, and a repulsive centre's field adds to it. Marcus's is (released − λ)²/4λ, for the mean relaxation energy λ, where the two are within twofold. A capture is inverted if it releases more than the final charge's relaxation energy. Light's energies are vertical ones, between the level and that band's edge. They're given where they lie in the gap and both charges keep the carrier on the defect, and don't show that it glows. A width is at half height, for a Gaussian. It takes one vibration along the line for all those in the cell, and so is narrower than they would give wherever soft and stiff ones both take part. A cross-section is for direct capture by many phonons alone, into one final structure, and is the coefficient over √(3kT/m), with the density-of-states mass. It leaves out capture through excited or hydrogen-like states, other vibrations, Auger capture and light, so a real one can be far larger. The carrier is taken to be in its band, though many oxides trap holes by themselves. A host's atom between the sites, with an empty site beside it, has sometimes just swung aside by about 1 Å, with its bonds whole. A small v is a vacancy.", "band_gap_eV": {"HSE06": 5.59, "DD-r²SCAN": 6.65, "HISS": 6.62, "r²SCAN": 4.91}, "level_above_valence_band_eV": {"HSE06": 4.04, "DD-r²SCAN": 4.42, "HISS": 4.37, "r²SCAN": 3.51}, "distance_between_the_minima_u½Å": {"HSE06": 1.02, "DD-r²SCAN": 1.09, "HISS": 1.09, "r²SCAN": 1.02}, "longest_move_of_an_atom_Å": {"HSE06": 0.13, "DD-r²SCAN": 0.12, "HISS": 0.12, "r²SCAN": 0.13}, "part_of_each_relaxation_energy_from_ions_beyond_the_cell_eV": 0.2, "states": [{"charge": 1, "net_spin_μB": 1, "structure_in_HSE06": "One O lies on a 4-fold site of N, with 3 Al at 1.90 to 1.93 Å and 1 Ti at 2.09 Å. One Ti lies on a 4-fold site of Al, with 3 N at 1.94 to 2.06 Å and 1 O at 2.09 Å. Those two atoms are 2.09 Å apart.", "relaxation_energy_eV": {"HSE06": 0.84, "DD-r²SCAN": 0.91, "HISS": 0.95, "r²SCAN": 0.79}, "phonon_energy_meV": {"HSE06": 74, "DD-r²SCAN": 73, "HISS": 76, "r²SCAN": 71}, "Huang_Rhys_factor": {"HSE06": 10.0, "DD-r²SCAN": 11.0, "HISS": 12.0, "r²SCAN": 10.0}}, {"charge": 0, "net_spin_μB": 2, "structure_in_HSE06": "One O lies 0.32 Å from a 4-fold site of N, with 3 Al at 1.86 to 1.89 Å and 1 Ti at 2.16 Å. One Ti lies on a 4-fold site of Al, with 3 N at 2.06 to 2.14 Å and 1 O at 2.16 Å. Those two atoms are 2.16 Å apart.", "relaxation_energy_eV": {"HSE06": 0.82, "DD-r²SCAN": 0.89, "HISS": 0.93, "r²SCAN": 0.76}, "phonon_energy_meV": {"HSE06": 69, "DD-r²SCAN": 68, "HISS": 70, "r²SCAN": 66}, "Huang_Rhys_factor": {"HSE06": 11.0, "DD-r²SCAN": 12.0, "HISS": 12.0, "r²SCAN": 10.0}}], "electron_capture": {"reaction": "O_N–Ti_Al(+1) + e⁻ → O_N–Ti_Al(0)", "centre": "attractive", "energy_released_eV": {"HSE06": 1.56, "DD-r²SCAN": 2.23, "HISS": 2.25, "r²SCAN": 1.4}, "Marcus's_barrier_eV": {"HSE06": 0.16, "DD-r²SCAN": 0.49, "HISS": 0.46, "r²SCAN": 0.12}, "emitted_light_eV": {"HSE06": 0.74, "DD-r²SCAN": 1.34, "HISS": 1.32, "r²SCAN": 0.63}, "its_width_at_0_K_eV": {"DD-r²SCAN": 0.62, "HISS": 0.64}, "absorbed_light_that_frees_the_carrier_eV": {"HSE06": 2.4, "DD-r²SCAN": 3.14, "HISS": 3.2, "r²SCAN": 2.19}, "doubts_on_the_cross_section": "The coupling along the line is very weak, as it is where symmetry forbids it, so other vibrations, or a band just past the edge, may carry the capture. An attractive centre often captures much faster through its hydrogen-like states.", "direct_multiphonon_cross_section_at_300_K_cm²": {"HSE06": 2.2e-18, "DD-r²SCAN": 1.3e-20, "HISS": 2.2e-20, "r²SCAN": 3.9e-18}, "its_range_among_the_hybrids_in_decades": 2.2, "in_HSE06": {"coupling_eV_per_u½Å": 0.0017, "coupling_taken_at": "O_N–Ti_Al(0)", "Sommerfeld_factor_at_300_K": 11.0, "coefficient_at_300_K_cm³_per_s": 4.6e-11, "cross_section_cm²": {"150 K": 3.7e-18, "450 K": 2e-18}, "its_activation_energy_near_300_K_eV": -0.01}}, "hole_capture": {"reaction": "O_N–Ti_Al(0) + h⁺ → O_N–Ti_Al(+1)", "centre": "neutral", "energy_released_eV": {"HSE06": 4.04, "DD-r²SCAN": 4.42, "HISS": 4.37, "r²SCAN": 3.51}, "barrier_on_the_curves_eV": {"HSE06": "over 2.5", "DD-r²SCAN": "over 2.5", "HISS": "over 2.5", "r²SCAN": "over 2.5"}, "Marcus's_barrier_eV": {"HSE06": "over 2.5", "DD-r²SCAN": "over 2.5", "HISS": "over 2.5", "r²SCAN": 2.4}, "emitted_light_eV": {"HSE06": 3.2, "DD-r²SCAN": 3.51, "HISS": 3.42, "r²SCAN": 2.72}, "its_width_at_0_K_eV": {"HSE06": 0.61, "DD-r²SCAN": 0.63, "HISS": 0.64, "r²SCAN": 0.59}, "absorbed_light_that_frees_the_carrier_eV": {"HSE06": 4.85, "DD-r²SCAN": 5.3, "HISS": 5.29, "r²SCAN": 4.27}, "doubts_on_the_cross_section": "In HSE06 the capture releases over three times its relaxation energy, where one vibration gives far too little, and other routes usually take over. The coupling along the line is very weak, as it is where symmetry forbids it, so other vibrations, or a band just past the edge, may carry the capture.", "direct_multiphonon_cross_section_at_300_K_cm²": {"HSE06": "under 1e-24", "DD-r²SCAN": "under 1e-24", "HISS": "under 1e-24", "r²SCAN": "under 1e-24"}, "in_HSE06": {"coupling_eV_per_u½Å": 0.0018, "coupling_taken_at": "O_N–Ti_Al(+1)", "Sommerfeld_factor_at_300_K": 1.0}}, "agreement_between_methods": {"the_level_lies": {"in the gap's upper half": "HSE06, DD-r²SCAN, HISS and r²SCAN"}, "the_lower_barrier_on_the_curves_is": {"the electron's": "HSE06, DD-r²SCAN, HISS and r²SCAN"}, "the_electron's_capture_is": {"inverted": "HSE06, DD-r²SCAN, HISS and r²SCAN"}, "the_hole's_capture_is": {"inverted": "HSE06, DD-r²SCAN, HISS and r²SCAN"}, "range_of_λ_among_the_hybrids_as_percent_of_its_mean": 12}, "atoms_in_HSE06": {"orbital_that_takes_the_carrier": "By Löwdin's projections at x = 0.5 and one k-point, which can make like atoms differ, it has 82% on Ti1 (mostly d), and 1% on the half of the atoms that is furthest from the defect.", "bonds_and_near_distances_that_change_most_Å_from_+1_to_0": ["N1–Ti1 1.936 → 2.055", "N2–Ti1 1.938 → 2.057", "N3–Ti1 2.065 → 2.143", "O1–Ti1 2.092 → 2.158", "Al5–N2 1.893 → 1.843", "Al4–N2 1.904 → 1.854"], "columns": "atom | place at x = 0, in Å from the defect's middle | move to x = 1, in Å | moments at x = 0 and 1, in μB | Bader charges likewise", "nearest_atoms": ["O1 | 0.88 0.51 -0.25 | 0.11 0.07 -0.02 | 0.03 0.06 | -1.72 -1.77", "Ti1 | -0.88 -0.51 0.25 | 0.06 0.03 0.01 | 0.84 1.54 | 1.86 1.47", "Al1 | 2.35 -0.49 0.42 | 0.00 0.01 -0.01 | 0.01 0.02 | 2.49 2.50", "Al2 | 0.75 2.29 0.42 | 0.01 0.00 -0.01 | 0.01 0.02 | 2.49 2.50", "Al3 | 0.76 0.44 -2.17 | -0.01 0.00 0.03 | 0.01 0.03 | 2.49 2.49", "N1 | -2.48 0.48 -0.21 | -0.08 0.03 -0.02 | 0.00 0.04 | -2.27 -2.38", "N2 | -0.82 -2.39 -0.21 | -0.02 -0.09 -0.02 | 0.00 0.04 | -2.28 -2.38", "N3 | -0.83 -0.48 2.32 | 0.00 0.00 0.09 | 0.03 0.03 | -2.33 -2.40", "Al4 | -0.83 -2.33 -2.11 | 0.00 0.00 0.03 | 0.01 0.02 | 2.48 2.48", "Al5 | -2.41 -3.21 0.42 | 0.01 0.00 0.00 | 0.01 0.01 | 2.48 2.48"]}, "curves_in_HSE06": {"columns": "x | Q in u½Å | the cell's energy in eV above its own minimum, of O_N–Ti_Al(+1) | of O_N–Ti_Al(0). Brackets mark a point that the curve leaves out, as one charge's electrons are changing their state there or before it, and a dash one that wasn't obtained.", "points": ["-1.83 | -1.87 | 2.611 | –", "-1.37 | -1.40 | 1.412 | (3.246)", "-0.91 | -0.93 | 0.612 | 2.308", "-0.46 | -0.47 | 0.148 | 1.327", "0.00 | 0.00 | 0.000 | 0.617", "0.25 | 0.26 | 0.042 | 0.344", "0.50 | 0.51 | 0.166 | 0.151", "0.75 | 0.77 | 0.368 | 0.037", "1.00 | 1.02 | 0.643 | 0.000", "1.48 | 1.52 | 1.364 | 0.135", "2.02 | 2.07 | 2.443 | 0.590", "2.59 | 2.65 | 3.848 | 1.388", "3.21 | 3.28 | 5.637 | 2.585"]}, "host_crystal": {"primitive_cell_Å": ["3.1071 0.0000 0.0000", "-1.5536 2.6908 0.0000", "0.0000 0.0000 4.9789"], "supercell_matrix": [[-4, 0, 0], [1, -2, 2], [2, 5, 0]], "nearest_image_Å": 12.4, "means_over_directions_in_r²SCAN": {"optical_permittivity": 4.24, "static_permittivity": 8.23, "mean_longitudinal_optical_phonon_meV": 113}, "masses_of_one_band_and_valley_in_HSE06": {"electron": {"density_of_states": 0.3, "harmonic_mean": 0.3}, "hole": {"density_of_states": 1.6, "harmonic_mean": 0.64}}}, "run_times": ["HSE06 relaxation and search for lower electronic states in our DFT code, 3 runs (160 atoms): 33 to 36 s each on one H100.", "HSE06 in our DFT code: both charges' relaxations, the points of both curves, and the searches for lower electronic states (160 atoms): 220 s on one H100.", "HSE06 relaxation of the perfect supercell, and band edges in the primitive cell, in our DFT code (160 atoms): 10 s on one H200.", "HSE06 electron–phonon couplings with the band edges in our DFT code (160 atoms): 137 s on one H100.", "DD-r²SCAN in our DFT code: both charges' relaxations, the points of both curves, and the searches for lower electronic states (160 atoms): 315 s on one H100.", "DD-r²SCAN relaxation of the perfect supercell, and band edges in the primitive cell, in our DFT code (160 atoms): 15 s on one H200.", "HISS in our DFT code: both charges' relaxations, the points of both curves, and the searches for lower electronic states (160 atoms): 381 s on one H100.", "HISS relaxation of the perfect supercell, and band edges in the primitive cell, in our DFT code (160 atoms): 26 s on one H200.", "r²SCAN in our DFT code: both charges' relaxations, the points of both curves, and the searches for lower electronic states (160 atoms): 662 s on 32 vCPUs (Intel Xeon 6975P-C).", "r²SCAN relaxation of the perfect supercell, and band edges in the primitive cell, in our DFT code (160 atoms): 20 s on one H200."]}